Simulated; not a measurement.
{"formula": "Sc3SnS6", "space_group": "R-3", "property": "refractive index and optical absorption", "method": {"name": "r²SCAN by independent particles, moved to HSE06's gap, without excitons, local fields, phonons or spin–orbit coupling", "program": "dft", "known_error": "In our tests on 54 crystals with direct gaps over 1.2 eV, it missed the refractive index measured below the gap by 3% on average, while Abbe numbers were about a quarter too high, and absorption near the edge was often only half the measured."}, "caution": "Some of these results are doubtful; see the notes after them.", "structure": {"cell": {"a": 10.89, "c": 13.072}, "sites": [["Sc", "18f", 0.0519, 0.269, 0.2084], ["Sn", "3a", 0, 0, 0], ["Sn", "3b", 0, 0, 0.5], ["S", "18f", 0.0163, 0.2283, 0.3982], ["S", "18f", 0.0321, 0.1905, 0.8737]], "relaxed_in": "r²SCAN", "starting_structure": "a calculated one from the Alexandria database"}, "values": {"refractive_index_at_long_wavelengths": 2.93, "electronic_permittivity": 8.61, "refractive_index_at_589_nm": 3.13, "refractive_index_at_589_nm_by_polarisation": {"across c": 3.34, "along c": 2.74}, "birefringence_at_long_wavelengths": 0.279, "birefringence_at_589_nm": 0.599, "abbe_number": null, "onset_of_direct_absorption_at_1_per_μm_eV": 1.02, "onset_above_band_gap_eV": 0.25, "onset_of_direct_absorption_at_10_per_μm_eV": 1.31, "direct_absorption_at_589_nm_per_μm": 8.8, "efficiency_of_an_ideal_solar_cell_0.5_μm_thick_by_direct_absorption_percent": 21.6}, "ground_state": {"method": "r²SCAN", "program": "dft", "energy_above_hull_meV_per_atom": 108, "magnetic_order": "none"}, "notes_on_the_results": {"notes": ["Every transition is moved up by 0.37 eV, which makes the least direct gap 0.77 eV, as in HSE06. That is also its band gap.", "The transition across r²SCAN's least direct gap, at Γ, is forbidden or nearly so: its Kane energy 2|p|²/m is under 0.01 eV. The first transition at that point whose mean Kane energy is 1 eV or more lies 0.96 eV higher.", "The polarisations' onsets lie close together: their spread, from where one reaches 1 per μm to where all do, is 0.07 eV.", "Up to 8 eV, the mean ε₂, smoothed by 0.1 eV, has 5 peaks, of which the lowest in energy and the most prominent are 4.2 at 1.4 eV, 4.6 at 2.6 eV, 9.3 at 4.3 eV and 9.2 at 5.3 eV.", "Light of 589 nm lies above the direct gap, so the index there is the real part of a complex one, which we haven't tested and which can change fast with the wavelength. The mean index rises by 0.0490 from 656 to 486 nm, for an Abbe number of 43.5, which doesn't count, since the crystal absorbs at or near those wavelengths.", "Sunlight (AM1.5G) offers 56.1 mA/cm² above the band gap of 0.77 eV, of which a film 500 nm thick on a mirror, with no reflection at its front, absorbs 47.8. With only the radiative loss of a perfect absorber with that gap, a film's efficiency would be 21.6%.", "The onsets share the error of HSE06's gap. In our tests on 27 semiconductors to which it gave under 1 eV, HSE06 missed the measured gap by 0.2 eV on average.", "The remaining notes are on the crystal's structure and ground state.", "In r²SCAN, a gap as narrow as this crystal's is often half the real one, or less."]}, "run_times": {"this_property": ["HSE06 single point (20 atoms, 32 k-points): 19 s on 16 vCPUs (AMD EPYC).", "r²SCAN single point with independent-particle optics (20 atoms, 81 k-points, 197 bands, k·p interpolation between the k-points): 1.7 min on 4 vCPUs (AMD EPYC).", "r²SCAN single point with independent-particle optics (20 atoms, 81 k-points, 1 k-point for the optics, 55 empty bands): 13 s on 16 vCPUs (AMD EPYC).", "Together these used 15 vCPU-minutes."]}}